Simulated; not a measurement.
{"formula": "RuBrF3", "space_group": "Cmmm", "property": "magnetic ordering temperature, exchange couplings and magnons", "method": {"name": "r²SCAN+rVV10 fit to collinear orders' energies, with a classical Monte Carlo", "program": "The DFT code and UppASD 6.0.2", "known_error": "On insulators in our tests, it came within a quarter of the measured ordering temperature for 8 of 17, and was mostly too high."}, "notes": ["The couplings are from the energies of collinear orders, with the relaxed crystal held. 19 runs were made, in cells of up to 20 atoms. The k-meshes have 30 to 64 points.", "The Curie–Weiss temperature is much rougher than an ordering temperature, and can have the wrong sign where couplings compete.", "A coupling's neighbours are the number of such pairs that an atom of its first site has, on average.", "With the same couplings, quantum spins S would have mean-field and Curie–Weiss temperatures (S + 1)/S times as large as these classical ones.", "The remaining notes are on the crystal's structure and ground state.", "Without a U, the gap in r²SCAN+rVV10 of a compound with moments on an open d shell can be several times too narrow.", "r²SCAN+rVV10 can choose the wrong magnetic order, or give one to a crystal that really has none."], "caution": "Some of these results are doubtful; see the notes after them.", "structure": {"cell": {"a": 6.771, "b": 7.187, "c": 6.791}, "sites": [["Ru", "4k", 0, 0, 0.2686], ["Br", "4g", 0.2406, 0, 0], ["F", "4h", 0.1898, 0, 0.5], ["F", "8n", 0, 0.2581, 0.279]], "relaxed_in": "r²SCAN+rVV10", "starting_structure": "a calculated one from the Alexandria database"}, "values": {"neel_temperature_K": 18, "mean_field_temperature_K": 91, "curie_weiss_temperature_K": -143, "model_keeps_the_order": true, "magnon_bandwidth_meV": 17, "fastest_magnon_speed_km_per_s": 7.9, "mean_spins_with_what_they_induce_μB": {"Ru": 2.0}, "chief_couplings": [{"pair": "Ru–Ru", "distance_Å": 3.14, "neighbours": 1, "spins": "opposed", "J_meV": -2.1}, {"pair": "Ru–Ru", "distance_Å": 3.65, "neighbours": 1, "spins": "opposed", "J_meV": -19.5}, {"pair": "Ru–Ru", "distance_Å": 4.94, "neighbours": 4, "spins": "parallel", "J_meV": -1.5}, {"pair": "Ru–Ru", "distance_Å": 6.14, "neighbours": 4, "spins": "opposed", "J_meV": -2.2}, {"pair": "Ru–Ru", "distance_Å": 6.77, "neighbours": 2, "spins": "parallel", "J_meV": -0.39}]}, "ground_state": {"method": "r²SCAN+rVV10", "program": "dft", "energy_above_hull_meV_per_atom": 21, "magnetic_order": "antiferromagnetic"}, "notes_on_the_results": {"notes": ["They are fitted to E = −Σ J e·e over pairs of unit vectors, so a positive J favours parallel spins. There are 7 couplings, out to 6.8 Å, which take in those of longer bonds. Of the couplings, 2 are too small to tell from none, and taken as none. The fit misses the energies by 0.37 meV per spin, where those energies span 31 meV per spin. So large a misfit could hide weak couplings that matter, so the results are rough.", "All of one atom's couplings add up to: Ru +23.6 meV. In such a sum each counts as positive where it favours this order. In the model, parallel spins lie 30 meV per spin above this order, with the structure held.", "This order isn't quite stable in the model, but cooling it in UppASD finds nothing that is lower by a thousandth of its energy.", "In one direction its order has next to no stiffness, since its layers or chains are hardly coupled or since couplings cancel, and a lone layer or chain of such spins never quite orders. So the Monte Carlo's figure is only an estimate: the temperature at which the order spreads across the finite sample that was simulated, or across one of its layers. Whether and where the real crystal orders would depend on its anisotropy and on quantum fluctuations, which are left out.", "The magnons are from linear spin-wave theory without anisotropy. The long waves' speed in the slowest direction couldn't be settled.", "The remaining notes are on the crystal's structure and ground state.", "The crystal's relaxation began in space group C2/m with 10 atoms in the primitive cell, and ended within 0.03 Å of the higher symmetry of space group Cmmm.", "The ground state leaves out spin–orbit coupling, which is strong on Ru, and can change or remove the moments, and with them the order and any gap."]}, "run_times": {"this_property": ["r²SCAN+rVV10 single point, 2 runs (10 atoms, 64 k-points, spin-polarised): 13 to 22 s each on 4 vCPUs (Intel Xeon).", "r²SCAN+rVV10 single point, 17 runs (20 atoms, spin-polarised): from 5 s (36 k-points) to 13 s (30 k-points) on 16 vCPUs, summing to 2.2 min.", "UppASD, classical Heisenberg Monte Carlo temperature scan with the model's ground state and spin waves (2 spins and 12 couplings per cell, supercells of some thousands of spins): 26 s on 16 vCPUs (Intel Xeon).", "Together these used 45 vCPU-minutes."]}}